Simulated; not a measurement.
{"formula": "K2Cu3InF12", "space_group": "C2/m", "property": "Bader charges", "method": {"name": "r²SCAN, with Bader's analysis of the density", "program": "our DFT code", "known_error": "In our tests on over 100 crystals, our DFT code's and VASP's mean charges of an element differed by 0.01 e in the median, and by about 0.3 e at most, in perchlorates, where our DFT code's match a calculation with all the electrons."}, "notes": ["Sites are numbered by element in the order of the structure's list, and are given only where an element's atoms differ by 0.05 e or more.", "A Bader charge is not an oxidation state: in a salt it's usually smaller, and in an alloy it also counts how the atoms share the space.", "Our own script averages the atoms' charges, and gives any maximum of the density on a bond between two like atoms of a non-metal or metalloid to those atoms.", "Electrons between the atoms, as in an electride, count as an atom's unless the density has a maximum there.", "The remaining notes are on the crystal's structure and ground state.", "Without a U, r²SCAN can turn an insulating oxide or halide with moments into a metal.", "r²SCAN can give a metal moments that are too large, or that the real one lacks, and can choose the wrong order."], "caution": "The crystal's structure or ground state is in some doubt; see the notes after the results.", "structure": {"cell": {"a": 11.708, "b": 7.344, "c": 7.589, "beta": 124.76}, "sites": [["K", "4i", 0.4071, 0, 0.6943], ["Cu", "2a", 0, 0, 0], ["Cu", "4e", 0.25, 0.25, 0], ["In", "2c", 0, 0, 0.5], ["F", "4i", 0.1407, 0, 0.4288], ["F", "4i", 0.3062, 0, 0.9916], ["F", "8j", 0.093, 0.2272, 0.7113], ["F", "8j", 0.1343, 0.1831, 0.0942]], "relaxed_in": "r²SCAN", "starting_structure": "a calculated one from the Alexandria database"}, "values": {"mean_charges_e": {"K": 0.93, "Cu": 1.55, "In": 2.19, "F": -0.72}, "charges_of_unlike_sites_e": {"Cu1": 1.41, "Cu2": 1.62, "F1": -0.77, "F2": -0.73, "F3": -0.73, "F4": -0.69}, "mean_basin_volumes_Å3": {"K": 22.0, "Cu": 8.5, "In": 11.4, "F": 14.9}}, "ground_state": {"method": "r²SCAN", "program": "our DFT code", "energy_above_hull_meV_per_atom": 35, "magnetic_order": "antiferromagnetic", "kind_of_order_is_decided_in_this_method": false}, "notes_on_the_results": {"notes": ["The basins leave out 3% of the cell, where the density is under 0.001 electrons per bohr³.", "The remaining notes are on the crystal's structure and ground state.", "The crystal's relaxation began in space group R-3m with 18 atoms in the primitive cell, and didn't keep that symmetry.", "The magnetic order is undecided, since the lowest states are too close to rank with confidence.", "Against the structure on which the magnetic orders were first compared, the lowest one's relaxation strains the crystal by up to 7.4% and shifts atoms by up to 0.69 Å."]}, "run_times": {"this_property": ["Our DFT code, r²SCAN single point with Bader charges (36 atoms, 200 k-points, spin-polarised): 2.4 min on 16 vCPUs (Intel Xeon)."]}}